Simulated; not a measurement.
{"formula": "La2Ir3PdAl4", "space_group": "P-4m2", "property": "Bader charges", "method": {"name": "r²SCAN, with Bader's analysis of the density", "program": "our DFT code", "known_error": "In our tests on over 100 crystals, our DFT code's and VASP's mean charges of an element differed by 0.01 e in the median, and by about 0.3 e at most, in perchlorates, where our DFT code's match a calculation with all the electrons."}, "notes": ["Sites are numbered by element in the order of the structure's list, and are given only where an element's atoms differ by 0.05 e or more.", "A Bader charge is not an oxidation state: in a salt it's usually smaller, and in an alloy it also counts how the atoms share the space.", "Our own script averages the atoms' charges, and gives any maximum of the density on a bond between two like atoms of a non-metal or metalloid to those atoms.", "Electrons between the atoms, as in an electride, count as an atom's unless the density has a maximum there.", "The values leave out spin–orbit coupling."], "values": {"mean_charges_e": {"La": 1.61, "Ir": -2.99, "Pd": -1.44, "Al": 1.8}, "charges_of_unlike_sites_e": {"Ir1": -2.38, "Ir2": -3.3}, "mean_basin_volumes_Å3": {"La": 20.8, "Ir": 32.3, "Pd": 22.8, "Al": 7.2}}, "structure": {"cell": {"a": 4.269, "c": 10.433}, "sites": [["La", "2g", 0, 0.5, 0.249], ["Ir", "1a", 0, 0, 0], ["Ir", "2g", 0, 0.5, 0.6337], ["Pd", "1b", 0.5, 0.5, 0], ["Al", "1c", 0.5, 0.5, 0.5], ["Al", "1d", 0, 0, 0.5], ["Al", "2g", 0, 0.5, 0.8778]], "relaxed_in": "r²SCAN", "starting_structure": "a calculated one from the Alexandria database"}, "ground_state": {"method": "r²SCAN", "program": "our DFT code", "energy_above_hull_meV_per_atom": 9, "magnetic_order": "none"}, "run_times": {"this_property": ["Our DFT code, r²SCAN single point with Bader charges (10 atoms, 486 k-points): 42 s on 4 vCPUs (AMD EPYC)."]}}